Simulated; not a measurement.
{"formula": "Fe3Sn", "space_group": "Pmmn", "property": "magnetocrystalline anisotropy and orbital moments", "method": {"name": "r²SCAN with spin–orbit coupling, in the projected form, by second variation, summed by tetrahedra, without the spins' canting", "program": "dft", "known_error": "On 20 ferromagnetic metals in our tests, given their measured structures and orders, it had the measured easy direction for 16 and the anisotropy constant within a factor of two for 10, but another order can reverse its sign. r²SCAN has no unique form for spins that can tilt. On 60 random magnets with small cells, in the DFT code but with smearing, older PAW data and coarser k-meshes, the spin–orbit part in its multicollinear form, which we trust less, differed from the projected form's by a median of 21%, and had the other sign for 6."}, "notes": ["The anisotropy field is 2K/M, the magnetic hardness is √(K/μ₀M²), and the bound on the energy product is for a coercivity as large as that field.", "The anisotropy is for 0 K, and includes the dipolar energy. We haven't tested the orbital moments against measurements.", "An element's sites are numbered as they come in the structure.", "The remaining notes are on the crystal's structure and ground state.", "r²SCAN puts the magnetic metals Cr, Fe and Co too low in energy beside many of their compounds, so one that has been made can seem unstable, most of all where that element is among its competing phases. r²SCAN puts grey tin, the reference for Sn, about 0.1 eV per atom too far below white tin, the metal (against the real difference in Mehl et al., arXiv:2010.07168). So a metal's formation energy can be about 0.1 eV too high for each Sn atom, as our fit to measured intermetallics also finds, with a wide scatter. That changes its energy above the hull only where elemental Sn is a competing phase.", "r²SCAN can give a metal moments that are too large, or that the real one lacks, and can choose the wrong order."], "caution": "Some of these results are doubtful; see the notes after them.", "structure": {"origin_choice": 2, "cell": {"a": 4.385, "b": 5.364, "c": 4.815}, "sites": [["Fe", "2a", 0.25, 0.25, 0.2194], ["Fe", "4e", 0.25, 0.503, 0.646], ["Sn", "2b", 0.25, 0.75, 0.1424]], "relaxed_in": "r²SCAN", "starting_structure": "a guess, made by putting other elements into another crystal's structure, and relaxing or resizing it with learned potentials"}, "values": {"anisotropy_constant_MJ_per_m3": 0.31, "anisotropy_energy_meV_per_magnetic_atom": 0.037, "easy_axis": "a", "hard_axis": "c", "direction_is_clear_of_the_k_point_error": true, "anisotropy_field_T": 0.48, "magnetic_hardness_parameter": 0.38, "bound_on_the_energy_product_kJ_per_m3": 446, "spin_magnetisation_T": 1.65, "orbital_moments_μB": {"spins along a": {"Fe1": 0.067, "Fe2": 0.076}, "spins along b": {"Fe1": 0.066, "Fe2": 0.07}}}, "measured": ["Measured on Fe3Sn (P63/mmc): magnetic anisotropy constant 1.8 MJ/m³ (magnitude only; easy-plane anisotropy, oriented powder, from anisotropy field).", "Measured on Fe3Sn (P63/mmc): magnetic anisotropy constant -1.23 MJ/m³ (at 2 K, by magnetometry, on a single crystal).", "Measured on Fe3Sn (P63/mmc): saturation magnetisation 1.48 T (300 K)."], "ground_state": {"method": "r²SCAN", "program": "dft", "energy_above_hull_meV_per_atom": 115, "magnetic_order": "ferromagnetic"}, "notes_on_the_results": {"notes": ["Spin–orbit coupling is added to the collinear state by second variation. In r²SCAN the spin moments within atomic spheres are Fe1 2.71, Fe2 2.84, Sn −0.09 μB.", "The easiest direction is a. Spins along b cost 0.0369 meV per magnetic atom more, and along c, the hardest, 0.2070. The barrier between the first two is K = 0.313 MJ/m³, to within about 0.111 from the k-points and how they are summed.", "In meV per magnetic atom, the energy along b less that along a is made of +0.0060 from spin–orbit coupling in second variation with smearing, +0.0262 from removing the smearing and +0.0046 from the dipolar fields between the atoms (without a sample's shape). Half the change in each element's spin–orbit energy is Fe +0.0287, Sn −0.0263. That splits what two elements cause together equally between them, and would add up to the first part if second order were exact. The shares leave out what removing the smearing adds, so they are at best a rough guide to which element causes the anisotropy.", "Orbital moments are means over a site's atoms, projected on orthogonalised (Löwdin) atomic orbitals, in second variation, and positive where parallel to the atom's spin.", "The elements' parts nearly cancel, so second variation may be far off a self-consistent result.", "The dipolar part is summed over the spin density of the run without spin–orbit coupling. It leaves out each atom's field on itself, taking an atom to be all the points that lie nearest to it. With touching spheres as the atoms, it would be +0.0045 meV per magnetic atom, in place of +0.0046.", "In its projected form, r²SCAN sees the spin density only along the direction that is being tested, so a tilt of the spins away from that direction has no exchange field. Symmetry lets the spins cant when they lie along some of these directions. The projected form leaves out the energy of that canting, which can exceed the whole anisotropy, and reverse its sign.", "The finest k-mesh has 12,150 points. The directions' energies are summed on it by tetrahedra, which have no smearing but converge more slowly with the k-mesh. The density, the spin and orbital moments and the elements' shares have a Gaussian smearing of 0.1 eV. The PAW data and the cutoff, of 561 eV, are the defaults of the DFT code.", "The remaining notes are on the crystal's structure and ground state.", "Another structure of this formula, a measured one (COD 1538363) in space group P6_3/mmc, lies 50 meV per atom below the crystal."]}, "run_times": {"this_property": ["r²SCAN single point (8 atoms, 450 k-points, spin-polarised): 40 s on 4 vCPUs (Intel Xeon).", "NumPy and SciPy, dipolar sum over the spin density: 8 s on 4 vCPUs (Intel Xeon).", "r²SCAN single point with force-theorem magnetic anisotropy, continued from the converged state, 2 runs (8 atoms, 450 k-points, spin-polarised): 10 min (3,600-point k-mesh for the non-self-consistent bands) and 30 min (12,150-point k-mesh for the non-self-consistent bands) on 4 vCPUs (Intel Xeon).", "Together these used 2.7 vCPU-hours."]}}